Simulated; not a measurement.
{"formula": "MgBeO2", "space_group": "Pna2_1", "property": "piezoelectric response", "method": {"name": "r²SCAN, from the Berry phases and stresses of strained cells, the Born charges and the vibrations at Γ, at 0 K", "program": "dft", "known_error": "In our tests of r²SCAN on three crystals like wurtzite, d₃₃ was 2 to 20% from the measured one, and a soft crystal's coefficients, or those whose electrons' and atoms' parts largely cancel, can be much further off."}, "notes": ["The coefficients are the independent ones of one domain, in Voigt's notation, with x along a and y in the plane of a and b. e is for a held strain, and d for a free crystal. Both change sign in the inverted crystal.", "The remaining notes are on the crystal's structure and ground state.", "The gap in r²SCAN is typically 20 to 30% too narrow, by our tests."], "values": {"largest_longitudinal_e_C_per_m2": 1.62, "largest_longitudinal_d_pC_per_N": 10.8, "largest_shear_d_pC_per_N": 13.8, "size_of_hydrostatic_d_pC_per_N": 1.1, "largest_longitudinal_g_mV_m_per_N": 115, "largest_thickness_coupling_k2_percent": 12.9, "largest_shear_thickness_coupling_k2_percent": 17.8, "largest_clamped_film_e31f_C_per_m2": 1.59, "largest_harvesting_figure_GPa": 31.8, "e_C_per_m2": {"e15": -0.45, "e24": -0.34, "e31": -0.57, "e32": -0.79, "e33": 1.62}, "d_pC_per_N": {"d15": -5.6, "d24": -3.3, "d31": -3.4, "d32": -6.3, "d33": 10.8}, "elastic_constants_GPa": {"C11": 250, "C12": 134, "C13": 103, "C22": 270, "C23": 127, "C33": 258, "C44": 103, "C55": 79.8, "C66": 90.3}}, "structure": {"cell": {"a": 5.135, "b": 6.017, "c": 4.679}, "sites": [["Mg", "4a", 0.099, 0.1213, 0], ["Be", "4a", 0.0703, 0.6247, 0.0152], ["O", "4a", 0.0468, 0.5982, 0.3634], ["O", "4a", 0.1083, 0.1504, 0.4261]], "relaxed_in": "r²SCAN", "starting_structure": "a calculated one from the Alexandria database"}, "ground_state": {"method": "r²SCAN", "program": "dft", "energy_above_hull_meV_per_atom": 103, "magnetic_order": "none"}, "notes_on_the_results": {"notes": ["The longitudinal e is largest in size along c, at +1.62 C/m². Of that, −0.26 comes from the electrons with the atoms held, and +1.88 from the atoms' shifts, to which the vibration at 370 cm⁻¹ (60% Mg and 34% O, by kinetic energy) gives +1.36.", "A plate's most nearly longitudinal thickness vibration has a coupling k² of up to 12.9%, with the plate's normal along c. Along it, the static permittivity with the cell held is 7.8, and the stiffness against stretching is 258 GPa. A shear thickness vibration's k² is up to 17.8%, with the normal along (x, y, z) = (0.00, 0.57, 0.82). Its motion is along (x, y, z) = (0.00, 0.80, −0.60), with an e of 1.01 C/m² in size and a stiffness at zero field of 71.8 GPa. The static permittivity along that normal is 7.4.", "In a film that its substrate holds in the plane, the transverse coefficient e₃₁,f, which is the charge on its faces for a stretch in the plane, is up to 1.59 C/m² in size, with the film's normal along c. With that normal, e₃₁,f is −1.59 C/m² for a stretch along (x, y, z) = (0.00, 1.00, 0.00), against −1.22 for one across that. Of the −1.59, +0.29 comes from the electrons with the atoms held, and −1.88 from the atoms' shifts, to which the vibration at 370 cm⁻¹ (60% Mg and 34% O, by kinetic energy) gives −1.49. The harvesting figure e₃₁,f²/ε is up to 31.8 GPa, with the normal along c, where the film's relative permittivity is 9.0.", "In size, the largest longitudinal d is 10.8 pC/N, along c. The largest voltage coefficient g of a plate with electrodes on its faces, which is d over the free crystal's permittivity, both along its normal, is 115 mV m/N, along c. The largest shear coefficient of any cut is 13.8 pC/N in size, with the field along (x, y, z) = (0.00, 0.55, 0.83), and the shear in a plane that contains the field. The hydrostatic coefficient, which is the polarisation that an equal pressure on all sides gives, is 1.1 pC/N in size. For a field along the polar axis, in whichever sense gives the larger result, the least of the three principal strain coefficients is −6.3 pC/N."]}, "run_times": {"this_property": ["r²SCAN DFPT Γ-point phonons, permittivity and Born charges with their ground state (16 atoms, 72 k-points, further k-points of its own for the field's response): 23 s on 16 vCPUs (AMD EPYC).", "r²SCAN single point with Berry-phase polarisation, 7 runs (16 atoms, 120 k-points): 14 to 16 s each on 4 vCPUs (AMD EPYC), summing to 1.8 min.", "Together these used 13 vCPU-minutes."]}}